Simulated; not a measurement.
{"formula": "Na5CuO2S", "space_group": "P4/mmm", "property": "Seebeck coefficient against doping and temperature", "of": {"carriers": "electrons"}, "method": {"name": "Boltzmann equation at a constant relaxation time, on r²SCAN's bands with spin–orbit coupling", "program": "The DFT code and BoltzTraP2 26.3.1", "known_error": "In our only tests with gaps over 1 eV in r²SCAN, on three oxides and TiCoSb, whose gaps reach 2.2 eV, it fell short of all 14 measured coefficients, typically by a third. Our checks add no k-points between the lines that a note describes, so a value can occasionally be off by several times what they show, above all where many bands cross near an edge, as in a supercell."}, "notes": ["Each mass is that of one parabolic band with as many electrons and the same conductivity or Seebeck coefficient.", "The values without an axis are for grains of all orientations side by side.", "While one sign of carrier conducts, the coefficient depends on how the relaxation time changes with energy, and not on its length. The second set of values has scattering in proportion to the density of states, which in doped crystals missed measurements by more, nearly always falling short, and sometimes had the wrong sign.", "Doping only moves the Fermi level in the static crystal's bands, which is crude at 10²¹ per cm³. Phonon drag and polarons are left out, and whether the crystal can be so doped or so heated isn't calculated.", "The remaining notes are on the crystal's structure and ground state.", "r²SCAN puts Cu's and Ag's filled d levels too high, so such a compound's gap is typically 0.6 to 1.1 eV too narrow, and can close."], "values": {"net_doping_per_cm3": [1e+18, 1e+19, 1e+20, 1e+21], "seebeck_coefficient_microvolt_per_K": {"300 K": [-434, -241, -88, -54], "600 K": [-542, -346, -174, -95], "900 K": [-631, -434, -251, -126]}, "seebeck_coefficient_with_scattering_by_density_of_states_microvolt_per_K": {"300 K": [-382, -192, -46, 41], "600 K": [-470, -273, -94, 32], "900 K": [-533, -335, -146, -2]}, "seebeck_coefficient_by_axis_microvolt_per_K": {"a": {"300 K": [-430, -237, -82, -52], "600 K": [-532, -337, -164, -92], "900 K": [-621, -424, -242, -125]}, "c": {"300 K": [-439, -247, -95, -56], "600 K": [-553, -357, -185, -97], "900 K": [-641, -445, -261, -127]}}, "conductivity_over_relaxation_time_1e18_per_ohm_m_s": {"300 K": [0.043, 0.42, 3.8, 21], "600 K": [0.036, 0.36, 3.2, 19], "900 K": [0.028, 0.27, 2.5, 17]}, "conductivity_over_relaxation_time_by_axis_1e18_per_ohm_m_s": {"a": {"300 K": [0.036, 0.36, 3.1, 15], "600 K": [0.029, 0.29, 2.5, 13], "900 K": [0.021, 0.21, 1.9, 12]}, "c": {"300 K": [0.056, 0.55, 5.3, 33], "600 K": [0.051, 0.5, 4.7, 30], "900 K": [0.04, 0.4, 3.8, 26]}}, "fermi_level_above_the_conduction_band_bottom_eV": {"300 K": [-0.07, 0.0, 0.11, 0.31], "600 K": [-0.19, -0.07, 0.07, 0.28], "900 K": [-0.36, -0.18, 0.01, 0.25]}, "conductivity_mass_in_electron_masses": {"300 K": [0.66, 0.67, 0.74, 1.4], "600 K": [0.77, 0.78, 0.87, 1.5], "900 K": [1.0, 1.0, 1.1, 1.7]}, "seebeck_mass_in_electron_masses": {"300 K": [0.63, 0.63, 0.67, 1.8], "600 K": [0.73, 0.74, 0.82, 1.7], "900 K": [0.97, 0.98, 1.1, 1.6]}, "highest_power_factor_over_relaxation_time_1e10_W_per_m_K2_s": {"300 K": 6.1, "600 K": 17, "900 K": 26}, "doping_at_that_power_factor_per_cm3": {"300 K": 1e+21, "600 K": 1e+21, "900 K": 1e+21}, "seebeck_coefficient_at_that_power_factor_microvolt_per_K": {"300 K": -54, "600 K": -95, "900 K": -126}, "with_a_coefficient_of_at_least_100_microvolt_per_K": {"highest_power_factor_over_relaxation_time_1e10_W_per_m_K2_s": {"300 K": 3.2, "600 K": 16}, "doping_at_that_power_factor_per_cm3": {"300 K": 4e+19, "600 K": 8e+20}, "seebeck_coefficient_at_that_power_factor_microvolt_per_K": {"300 K": -135, "600 K": -100}}, "gap_of_these_bands_eV": 1.99}, "structure": {"cell": {"a": 4.519, "c": 8.097}, "sites": [["Na", "1a", 0, 0, 0], ["Na", "4i", 0, 0.5, 0.2397], ["Cu", "1b", 0, 0, 0.5], ["O", "2g", 0, 0, 0.2797], ["S", "1c", 0.5, 0.5, 0]], "relaxed_in": "r²SCAN", "starting_structure": "a measured one from the Crystallography Open Database"}, "ground_state": {"method": "r²SCAN", "program": "dft", "energy_above_hull_meV_per_atom": 0, "magnetic_order": "none"}, "notes_on_the_results": {"notes": ["The bands have a gap of 1.99 eV, against a gap of 2.03 eV without spin–orbit coupling.", "Within 0.3 eV of their bottom, the conduction bands have minima at Γ (one valley) and at X (2 valleys, 0.26 eV higher). Valleys with a barrier of under 15 meV between them count as one. Where two bands cross, the interpolation can make the crossing look like a valley.", "The sums count the calculated bands' states within 1.2 eV of the band edges, with BoltzTraP2's limit on the Fermi function's argument (fd._FD_XMAX) set to 60. For the second set, our script finds the mean squared velocity at each energy in bins of 0.005 meV, on up to eight randomly shifted k-meshes.", "BoltzTraP2 interpolated the bands from 227 k-points that symmetry leaves distinct, and misses further points near the edges by about 1 meV. The crystal's lattice planes lie up to 8.1 Å apart, so each k-point near a band edge was put on a line of 12 across the zone, at right angles to those planes. As a check, the sums were repeated with lines of half as many, and with a Fourier series that is smoother from one line to the next, each time with other random shifts. That changes the given tables of Seebeck coefficients and conductivities by 2% or less, with a coefficient's size taken as at least 86 μV/K and at most 500.", "The highest power factor is sought among the dopings of 10¹⁷ to 10²¹ per cm³ that give the coefficient the carriers' own sign, and leave the Fermi level within 0.5 eV of the gap. At 300, 600 and 900 K it is still rising at one of those limits. At 300 and 600 K its coefficient is under 100 μV/K in size, so the carriers' own conduction of heat would leave a poor thermoelectric."]}, "run_times": {"this_property": ["r²SCAN+SOC single point with band energies, 3 runs (9 atoms, 75 k-points): from 7 s (bands at 32 k-points) to 9 s (bands at 60 k-points) on 16 vCPUs (AMD EPYC), summing to 23 s.", "r²SCAN+SOC single point with band energies (9 atoms, 75 k-points, bands at 165 k-points): 35 s on 4 vCPUs (Intel Xeon).", "BoltzTraP2, band interpolation and Boltzmann transport, 3 runs (9 atoms, 5 bands): from 12 s (150 irreducible k-points) to 19 s (227 irreducible k-points) on 4 vCPUs (AMD EPYC), summing to 45 s.", "BoltzTraP2, band interpolation and search for valleys (9 atoms, 5 bands, 68 irreducible k-points): 2 s on 4 vCPUs (Intel Xeon).", "Together these used 12 vCPU-minutes."]}}